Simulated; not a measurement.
{"formula": "NaScP2S6", "space_group": "Fdd2", "property": "infrared spectrum", "method": {"name": "r²SCAN, from the harmonic vibrations at Γ and the Born charges", "program": "dft", "known_error": "In our tests of r²SCAN on 200 measured infrared and Raman lines of 41 crystals, half of the frequencies were within 1.6% and nine in ten within 7%, soft ones worst, but no intensity was compared with a measurement."}, "notes": ["By symmetry, the optical modes are 14A2, seen in Raman spectra alone; and 13A1 + 15B1 + 15B2, seen in both Raman and infrared spectra.", "Only a few kinds of bond are examined in naming a mode's motion, so it may also stretch others.", "The lines are at their harmonic, transverse frequencies. Stability away from Γ wasn't calculated. Intensities are areas, averaged over directions and for a mole of the formula as it's written. A relative one has the largest as 100, and is null where symmetry forbids the line. Brackets give the direction of the field that is absorbed. Only the main shares of the kinetic energy are given.", "The remaining notes are on the crystal's structure and ground state.", "The gap in r²SCAN is typically 20 to 30% too narrow, by our tests."], "caution": "Some of these results are doubtful; see the notes after them.", "structure": {"cell": {"a": 8.277, "b": 11.262, "c": 21.775}, "sites": [["Na", "8a", 0, 0, 0], ["Sc", "8a", 0, 0, 0.3351], ["P", "16b", 0.1093, 0.4421, 0.6731], ["S", "16b", -0.0024, 0.2712, 0.8489], ["S", "16b", 0.0259, 0.2356, 0.5026], ["S", "16b", 0.0258, 0.2733, 0.667]], "relaxed_in": "r²SCAN", "starting_structure": "a calculated one from the Open Quantum Materials Database"}, "values": {"infrared_active_lines": 43, "strongest_line_cm-1": 292, "its_intensity_km_per_mol": 526, "total_intensity_km_per_mol": 3493, "highest_polar_longitudinal_frequency_cm-1": 613, "lines": [{"frequency_cm-1": 51, "symmetry": "B2 (∥ b)", "relative_intensity": 0, "raman_active": true, "kinetic_energy": "S 74%, P 19%", "motion": "shifts P₂S₆ groups"}, {"frequency_cm-1": 56, "symmetry": "B1 (∥ a)", "relative_intensity": 0, "raman_active": true, "kinetic_energy": "S 66%, P 19%", "motion": "shifts P₂S₆ groups"}, {"frequency_cm-1": 69, "symmetry": "B1 (∥ a)", "relative_intensity": 0, "raman_active": true, "kinetic_energy": "S 65%, Na 33%"}, {"frequency_cm-1": 73, "symmetry": "B2 (∥ b)", "relative_intensity": 0, "raman_active": true, "kinetic_energy": "S 56%, Sc 30%"}, {"frequency_cm-1": 95, "symmetry": "A1 (∥ c)", "relative_intensity": 2, "raman_active": true, "kinetic_energy": "S 85%"}, {"frequency_cm-1": 97, "symmetry": "A2", "relative_intensity": null, "raman_active": true, "kinetic_energy": "S 91%", "motion": "bends P₂S₆ groups"}, {"frequency_cm-1": 100, "symmetry": "B2 (∥ b)", "relative_intensity": 0, "raman_active": true, "kinetic_energy": "S 55%, Na 43%"}, {"frequency_cm-1": 104, "symmetry": "B2 (∥ b)", "relative_intensity": 0, "raman_active": true, "kinetic_energy": "S 57%, P 19%, Na 17%"}, {"frequency_cm-1": 108, "symmetry": "B1 (∥ a)", "relative_intensity": 0, "raman_active": true, "kinetic_energy": "S 64%, Sc 21%"}, {"frequency_cm-1": 112, "symmetry": "A2", "relative_intensity": null, "raman_active": true, "kinetic_energy": "Na 59%, S 31%"}, {"frequency_cm-1": 119, "symmetry": "B1 (∥ a)", "relative_intensity": 1, "raman_active": true, "kinetic_energy": "S 44%, Na 44%"}, {"frequency_cm-1": 122, "symmetry": "A2", "relative_intensity": null, "raman_active": true, "kinetic_energy": "S 70%, P 24%", "motion": "shifts P₂S₆ groups"}, {"frequency_cm-1": 127, "symmetry": "A1 (∥ c)", "relative_intensity": 6, "raman_active": true, "kinetic_energy": "Na 54%, S 41%"}, {"frequency_cm-1": 133, "symmetry": "B1 (∥ a)", "relative_intensity": 7, "raman_active": true, "kinetic_energy": "Na 39%, S 38%, Sc 17%"}, {"frequency_cm-1": 146, "symmetry": "B2 (∥ b)", "relative_intensity": 7, "raman_active": true, "kinetic_energy": "Na 73%, S 17%"}, {"frequency_cm-1": 146, "symmetry": "A1 (∥ c)", "relative_intensity": 4, "raman_active": true, "kinetic_energy": "S 66%, Na 28%", "motion": "bends P₂S₆ groups"}, {"frequency_cm-1": 151, "symmetry": "B1 (∥ a)", "relative_intensity": 5, "raman_active": true, "kinetic_energy": "Na 51%, S 30%"}, {"frequency_cm-1": 158, "symmetry": "A2", "relative_intensity": null, "raman_active": true, "kinetic_energy": "S 74%, Na 23%", "motion": "bends P₂S₆ groups"}, {"frequency_cm-1": 162, "symmetry": "B2 (∥ b)", "relative_intensity": 18, "raman_active": true, "kinetic_energy": "S 66%, Sc 24%"}, {"frequency_cm-1": 172, "symmetry": "A2", "relative_intensity": null, "raman_active": true, "kinetic_energy": "S 62%, Sc 29%", "motion": "bends P₂S₆ groups"}, {"frequency_cm-1": 173, "symmetry": "B2 (∥ b)", "relative_intensity": 3, "raman_active": true, "kinetic_energy": "S 54%, Na 30%"}, {"frequency_cm-1": 178, "symmetry": "A1 (∥ c)", "relative_intensity": 8, "raman_active": true, "kinetic_energy": "S 78%, Sc 19%", "motion": "bends P₂S₆ groups"}, {"frequency_cm-1": 186, "symmetry": "B1 (∥ a)", "relative_intensity": 0, "raman_active": true, "kinetic_energy": "S 67%, Na 16%", "motion": "bends P₂S₆ groups"}, {"frequency_cm-1": 188, "symmetry": "A1 (∥ c)", "relative_intensity": 8, "raman_active": true, "kinetic_energy": "S 80%, P 17%", "motion": "bends P₂S₆ groups"}, {"frequency_cm-1": 189, "symmetry": "A2", "relative_intensity": null, "raman_active": true, "kinetic_energy": "S 78%", "motion": "bends P₂S₆ groups"}, {"frequency_cm-1": 197, "symmetry": "A2", "relative_intensity": null, "raman_active": true, "kinetic_energy": "S 84%", "motion": "bends P₂S₆ groups"}, {"frequency_cm-1": 217, "symmetry": "A1 (∥ c)", "relative_intensity": 0, "raman_active": true, "kinetic_energy": "S 77%", "motion": "bends P₂S₆ groups"}, {"frequency_cm-1": 219, "symmetry": "B1 (∥ a)", "relative_intensity": 1, "raman_active": true, "kinetic_energy": "S 77%", "motion": "bends P₂S₆ groups"}, {"frequency_cm-1": 227, "symmetry": "B2 (∥ b)", "relative_intensity": 7, "raman_active": true, "kinetic_energy": "S 70%, Sc 19%", "motion": "bends P₂S₆ groups"}, {"frequency_cm-1": 231, "symmetry": "A1 (∥ c)", "relative_intensity": 39, "raman_active": true, "kinetic_energy": "S 74%, Sc 19%", "motion": "bends P₂S₆ groups"}, {"frequency_cm-1": 235, "symmetry": "B2 (∥ b)", "relative_intensity": 2, "raman_active": true, "kinetic_energy": "S 54%, P 28%, Sc 17%", "motion": "bends P₂S₆ groups"}, {"frequency_cm-1": 253, "symmetry": "B1 (∥ a)", "relative_intensity": 6, "raman_active": true, "kinetic_energy": "S 39%, Sc 35%, P 24%"}, {"frequency_cm-1": 261, "symmetry": "A2", "relative_intensity": null, "raman_active": true, "kinetic_energy": "S 81%", "motion": "bends P₂S₆ groups"}, {"frequency_cm-1": 266, "symmetry": "B1 (∥ a)", "relative_intensity": 10, "raman_active": true, "kinetic_energy": "S 64%, Sc 24%", "motion": "bends P₂S₆ groups"}, {"frequency_cm-1": 278, "symmetry": "A2", "relative_intensity": null, "raman_active": true, "kinetic_energy": "S 92%", "motion": "bends P₂S₆ groups"}, {"frequency_cm-1": 279, "symmetry": "B2 (∥ b)", "relative_intensity": 58, "raman_active": true, "kinetic_energy": "S 58%, Sc 37%", "motion": "stretches Sc–S"}, {"frequency_cm-1": 290, "symmetry": "B1 (∥ a)", "relative_intensity": 27, "raman_active": true, "kinetic_energy": "S 73%", "motion": "bends P₂S₆ groups"}, {"frequency_cm-1": 292, "symmetry": "A1 (∥ c)", "relative_intensity": 100, "raman_active": true, "kinetic_energy": "S 68%, Sc 27%", "motion": "bends P₂S₆ groups"}, {"frequency_cm-1": 296, "symmetry": "B2 (∥ b)", "relative_intensity": 28, "raman_active": true, "kinetic_energy": "S 73%, P 20%", "motion": "bends P₂S₆ groups"}, {"frequency_cm-1": 303, "symmetry": "A1 (∥ c)", "relative_intensity": 0, "raman_active": true, "kinetic_energy": "S 91%", "motion": "bends P₂S₆ groups"}, {"frequency_cm-1": 318, "symmetry": "B1 (∥ a)", "relative_intensity": 28, "raman_active": true, "kinetic_energy": "S 60%, Sc 22%, P 16%", "motion": "bends P₂S₆ groups"}, {"frequency_cm-1": 319, "symmetry": "B2 (∥ b)", "relative_intensity": 0, "raman_active": true, "kinetic_energy": "S 56%, Sc 29%", "motion": "bends P₂S₆ groups"}, {"frequency_cm-1": 329, "symmetry": "A2", "relative_intensity": null, "raman_active": true, "kinetic_energy": "S 56%, Sc 42%", "motion": "bends P₂S₆ groups"}, {"frequency_cm-1": 383, "symmetry": "A1 (∥ c)", "relative_intensity": 11, "raman_active": true, "kinetic_energy": "S 81%, P 19%", "motion": "stretches P–P"}, {"frequency_cm-1": 386, "symmetry": "A2", "relative_intensity": null, "raman_active": true, "kinetic_energy": "S 82%, P 17%", "motion": "stretches P–P"}, {"frequency_cm-1": 446, "symmetry": "B1 (∥ a)", "relative_intensity": 12, "raman_active": true, "kinetic_energy": "S 78%, P 22%", "motion": "stretches P–S symmetrically"}, {"frequency_cm-1": 448, "symmetry": "B2 (∥ b)", "relative_intensity": 9, "raman_active": true, "kinetic_energy": "S 75%, P 23%", "motion": "stretches P–S symmetrically"}, {"frequency_cm-1": 553, "symmetry": "A1 (∥ c)", "relative_intensity": 43, "raman_active": true, "kinetic_energy": "P 71%, S 29%", "motion": "stretches P–S"}, {"frequency_cm-1": 560, "symmetry": "A2", "relative_intensity": null, "raman_active": true, "kinetic_energy": "P 75%, S 25%", "motion": "stretches P–S symmetrically"}, {"frequency_cm-1": 573, "symmetry": "B2 (∥ b)", "relative_intensity": 42, "raman_active": true, "kinetic_energy": "P 64%, S 36%", "motion": "stretches P–S antisymmetrically"}, {"frequency_cm-1": 578, "symmetry": "B1 (∥ a)", "relative_intensity": 3, "raman_active": true, "kinetic_energy": "P 63%, S 35%", "motion": "stretches P–S antisymmetrically"}, {"frequency_cm-1": 580, "symmetry": "A1 (∥ c)", "relative_intensity": 84, "raman_active": true, "kinetic_energy": "P 66%, S 33%", "motion": "stretches P–S antisymmetrically"}, {"frequency_cm-1": 588, "symmetry": "A1 (∥ c)", "relative_intensity": 42, "raman_active": true, "kinetic_energy": "P 63%, S 37%", "motion": "stretches P–S antisymmetrically"}, {"frequency_cm-1": 592, "symmetry": "A2", "relative_intensity": null, "raman_active": true, "kinetic_energy": "P 64%, S 36%", "motion": "stretches P–S antisymmetrically"}, {"frequency_cm-1": 598, "symmetry": "B1 (∥ a)", "relative_intensity": 15, "raman_active": true, "kinetic_energy": "P 59%, S 39%", "motion": "stretches P–S antisymmetrically"}, {"frequency_cm-1": 599, "symmetry": "B2 (∥ b)", "relative_intensity": 25, "raman_active": true, "kinetic_energy": "P 59%, S 39%", "motion": "stretches P–S antisymmetrically"}, {"frequency_cm-1": 615, "symmetry": "A2", "relative_intensity": null, "raman_active": true, "kinetic_energy": "P 62%, S 38%", "motion": "stretches P–S antisymmetrically"}]}, "ground_state": {"method": "r²SCAN", "program": "dft", "energy_above_hull_meV_per_atom": 0, "magnetic_order": "none"}, "notes_on_the_results": {"notes": ["The second strongest line, at 580 cm⁻¹, is 84% as strong as the strongest, so a small error could make them change places.", "The Born charges, as means over directions and each element's atoms, are 1.19 for Na, 3.24 for Sc, 2.08 for P and −1.43 for S. A line's dipole needn't follow from the mean Born charges, since their principal values run from 0.75 to 1.56 for Na, from 1.63 to 4.15 for Sc, from 1.17 to 3.58 for P and from −2.72 to −0.56 for S."]}, "run_times": {"this_property": ["r²SCAN DFPT Γ-point phonons, permittivity and Born charges with their ground state (20 atoms, 24 k-points, further k-points of its own for the field's response): 56 s on 16 vCPUs (AMD EPYC)."]}}